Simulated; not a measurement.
{"formula": "NbFePd4", "space_group": "Pmmm", "property": "relaxed structure and formation energy", "method": {"name": "r²SCAN", "program": "dft", "known_error": "On magnetic metals in our tests, it missed measured formation enthalpies by 0.08 eV per atom and volumes by 2% on average. Its competing phases and elements may have used any of our builds. Put on one zero, their energies agreed within 0.13 meV per atom in nine of ten, but about one magnetic run in fifty ended in another state."}, "notes": ["A learned potential took the relaxation's first steps, and DFT finished it. No distortion of lower symmetry was looked for, except any that an order of spins or orbitals brings, so the crystal may be unstable against one.", "The hull is built from a list of measured and predicted phases of these elements, in the same method. Most of those were relaxed by a learned potential and then loosely by DFT, which in a few left the potential's cell as it was.", "In our tests the cohesive energies of 22 transition metals missed by 0.4 eV per atom on average, and a compound carries its elements' errors in proportion.", "The states at the Fermi level are averaged over about 0.1 eV.", "A label such as Pd1 counts that element's sites, in the structure's order.", "The formation energy is relative to bcc Nb, ferromagnetic bcc Fe and fcc Pd (ferromagnetic in r²SCAN, unlike the real metal; the moments lower that metal by about 10 meV per Pd atom).", "Our list of phases has no other structure of this formula, so none was compared.", "r²SCAN puts the magnetic metals Cr, Fe and Co too low in energy beside many of their compounds, so one that has been made can seem unstable, most of all where that element is among its competing phases. In our tests, the formation energies of CoSb, Co₂P, Zr₂Co, HfCo₂, FeGe, FeSi and Cr₃Si lay about 0.1 to 0.2 eV per atom above measured ones, but those of Pt's alloys with Cr or Fe (CrPt₃, FePt, FePt₃ and Fe₃Pt) lay about as far below.", "r²SCAN can give a metal moments that are too large, or that the real one lacks, and can choose the wrong order."], "structure": {"cell": {"a": 2.8, "b": 3.86, "c": 8.285}, "sites": [["Nb", "1a", 0, 0, 0], ["Fe", "1h", 0.5, 0.5, 0.5], ["Pd", "2q", 0, 0, 0.3382], ["Pd", "2t", 0.5, 0.5, 0.1694]], "relaxed_in": "r²SCAN", "before_relaxation": {"source": "a calculated one from the Open Quantum Materials Database", "space_group": "Pmmm", "cell": {"a": 2.784, "b": 3.874, "c": 8.281}, "sites": [["Nb", "1a", 0, 0, 0], ["Fe", "1h", 0.5, 0.5, 0.5], ["Pd", "2q", 0, 0, 0.3411], ["Pd", "2t", 0.5, 0.5, 0.1712]]}}, "values": {"formation_energy_eV_per_atom": -0.274, "energy_above_hull_meV_per_atom": 62, "cohesive_energy_eV_per_atom": 4.86, "band_gap_eV": 0.0, "states_at_fermi_level_per_eV_per_atom": 0.6, "unenhanced_sommerfeld_coefficient_mJ_per_K2_per_mol_of_atoms": 1.42, "density_g_per_cm3": 10.65, "volume_Å3_per_atom": 14.93, "magnetic_order": "antiferromagnetic", "kind_of_order_is_decided_in_this_method": true, "net_moment_μB_per_formula_unit": 0.0, "dimensions_of_bonding": 3, "is_polar": false, "nearest_neighbours_Å": {"Pd–Pd": 2.68, "Fe–Pd": 2.74, "Nb–Pd": 2.77}, "neighbours": {"Nb": "10 Pd (8 at 2.77 and 2 at 2.80 Å) and 2 Nb at 2.80 Å [cuboctahedron]", "Fe": "10 Pd at 2.74 Å and 2 Fe at 2.80 Å [cuboctahedron]", "Pd1": "7 Pd (1 at 2.68, 4 at 2.76 and 2 at 2.80 Å), 4 Fe at 2.74 Å and 1 Nb at 2.80 Å [cuboctahedron]", "Pd2": "1 Fe at 2.74 Å, 7 Pd (4 at 2.76, 2 at 2.80 and 1 at 2.81 Å) and 4 Nb at 2.77 Å [cuboctahedron]"}, "lowest_mixture_of_other_formulas": [{"formula": "NbPd3", "space_group": "Pmmn", "share_of_atoms": 0.667, "formation_energy_eV_per_atom": -0.442, "structure_is_from": "the Materials Project"}, {"formula": "FePd2", "space_group": "I4/mmm", "share_of_atoms": 0.2, "formation_energy_eV_per_atom": -0.161, "structure_is_from": "Alexandria"}, {"formula": "Fe3Pd", "space_group": "P4/nmm", "share_of_atoms": 0.133, "formation_energy_eV_per_atom": -0.07, "structure_is_from": "our own calculations"}], "energy_above_that_mixture_meV_per_atom": 62}, "run_times": {"relaxation_and_ground_state": ["The learned potential PET-OMat, first guess at the structure, which DFT may not use (6 atoms): 9 s on 4 vCPUs (AMD EPYC).", "r²SCAN single point, 5 runs (6 atoms): from 11 s (96 k-points, spin-polarised) to 39 s (512 k-points, spin-polarised, light settings) on 4 vCPUs (Intel Xeon), summing to 2.2 min.", "r²SCAN single point, 12 runs (spin-polarised): from 6 s (12 atoms, 256 k-points, light settings) to 37 s (12 atoms, 520 k-points) on 16 vCPUs, summing to 3.7 min.", "r²SCAN relaxation, 3 runs (spin-polarised): from 6 s (6 atoms, 420 k-points, 5 steps) to 33 s (12 atoms, 210 k-points, 5 steps) on 16 vCPUs, summing to 65 s.", "r²SCAN single point with band energies (12 atoms, 468 k-points, bands at 242 k-points, spin-polarised): 52 s on 16 vCPUs (Intel Xeon).", "Together these used 99 vCPU-minutes."]}}